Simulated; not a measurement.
{"formula": "NaIn2I3", "space_group": "Immm", "property": "spin–orbit splittings at the band edges", "method": {"name": "r²SCAN with spin–orbit coupling", "program": "dft", "known_error": "In our tests on 11 semiconductors with no atom heavier than tellurium, r²SCAN's split-off energies were typically 5% under the measured ones (in Carrier and Wei, arXiv:cond-mat/0403409), while its gaps are usually too narrow, and its spin splittings have had only one test against measurement (Sakano et al., arXiv:1205.3005)."}, "notes": ["The bands, and so the gap, were made self-consistent with spin–orbit coupling, with no atom moved.", "The crystal has an inversion, which with time reversal keeps every level twofold, so no band's spins are split.", "Coordinates of k are in the reciprocal axes of the conventional cell.", "The remaining notes are on the crystal's structure and ground state.", "The gap of a halide in r²SCAN+rVV10 is typically 25 to 35% too narrow, by our tests."], "values": {"r²SCAN_gap_without_the_coupling_eV": 1.7, "r²SCAN_gap_with_the_coupling_eV": 1.64, "valence_top_at": "near k = (0, 0.55, 0)", "conduction_bottom_at": "zone-boundary point k = (0.5, 0.5, 0)", "valence_spin_splitting_meV": 0, "valence_spin_splitting_coefficient_α_eV_Å": 0, "conduction_spin_splitting_meV": 0, "conduction_spin_splitting_coefficient_α_eV_Å": 0}, "structure": {"cell": {"a": 4.64, "b": 6.767, "c": 14.647}, "sites": [["Na", "2a", 0, 0, 0], ["In", "4i", 0, 0, 0.3313], ["I", "2d", 0.5, 0, 0.5], ["I", "4j", 0.5, 0, 0.1493]], "relaxed_in": "r²SCAN+rVV10", "starting_structure": "a calculated one from the Alexandria database"}, "ground_state": {"method": "r²SCAN+rVV10", "program": "dft", "energy_above_hull_meV_per_atom": 52, "magnetic_order": "none"}, "notes_on_the_results": {"notes": ["Without the coupling, neither edge is a threefold level that lies clear of the other bands, so no split-off energy is given."]}, "run_times": {"this_property": ["r²SCAN single point, 2 runs (6 atoms): 9 s (48 k-points) and 16 s (200 k-points) on 4 vCPUs (Intel Xeon).", "r²SCAN single point with band energies, 3 runs (6 atoms, 48 k-points): from 8 s (bands at 17 k-points) to 14 s (bands at 63 k-points) on 4 vCPUs (Intel Xeon), summing to 35 s.", "r²SCAN+SOC single point with band energies (6 atoms, 48 k-points, with a search for the band edges over many further k-points): 20 s on 16 vCPUs (Intel Xeon).", "Together these used 9.3 vCPU-minutes."]}}